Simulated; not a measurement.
{"formula": "Hf2SnC", "space_group": "P6_3/mmc", "property": "relaxed structure and ground state", "method": {"name": "MS2", "program": "VASP 6.6.1", "in_general": "The crystal is relaxed with density functional theory in VASP, a plane-wave PAW code, using MS2, a meta-GGA functional, with spin. DFT starts from a learned potential's guess (PET-MAD or PET-OMat) where that lies near the starting structure, and from the starting structure too where the guess goes far. A few collinear magnetic orders are tried wherever a moment survives, and the relaxation keeps the starting symmetry unless such an order lowers it. All this is at 0 K, for perfectly ordered crystals, without zero-point energy, spin–orbit coupling, a Hubbard U or long-range dispersion forces. VASP gives the energies, forces and stresses, and our own optimiser moves the atoms and the cell, with the stress corrected for the finite cutoff. In our tests, runs on one structure settled in states up to 0.17 eV per atom apart, and volumes were up to 8% too small."}, "values": {"volume_Å3_per_atom": 16.97, "density_g_per_cm3": 11.93, "formation_energy_eV_per_atom": -0.808, "band_gap_eV": 0.0, "magnetic_order": "none"}, "structure": {"cell": {"a": 3.306, "c": 14.342}, "sites": [["Hf", "4f", "1/3", "2/3", 0.5854], ["Sn", "2c", "1/3", "2/3", 0.25], ["C", "2a", 0, 0, 0]], "relaxed_in": "MS2", "starting_structure": "a calculated one from the Materials Project", "before_relaxation": {"space_group": "P6_3/mmc", "cell": {"a": 3.327, "c": 14.416}, "sites": [["Hf", "4f", "1/3", "2/3", 0.5844], ["Sn", "2c", "1/3", "2/3", 0.25], ["C", "2a", 0, 0, 0]]}}, "notes_on_the_results": {"notes": ["Relaxed Hf₂SnC: space group P6_3/mmc, 8 atoms in the primitive cell, 16.97 Å³ per atom, 11.93 g/cm³", "Neighbours: Hf has 3 C at 2.27 Å, 3 Sn at 3.04 Å and 9 Hf (3 at 3.11 and 6 at 3.31 Å). Sn has 6 Hf at 3.04 Å and 6 Sn at 3.31 Å [anticuboctahedron]. C has 6 Hf at 2.27 Å [CHf₆ octahedron, angles 86 to 94°].", "Formation energy: −0.808 eV per atom, from hcp Hf (space group P6_3/mmc), white Sn (space group I4_1/amd; MS2 puts this form 43 meV per atom lower than grey Sn) and graphite (space group P6_3/mmc).", "Magnetism: no moments. No lower state came from starting with parallel spins.", "Band gap (MS2): none, so it is a metal. The density of states at the Fermi level, averaged over about 0.1 eV, is 0.36 per eV per atom."]}, "run_times": {"this_calculation": ["VASP, MS2 single point, 4 runs (8 atoms): from 91 s (300 k-points, light settings) to 6.1 min (300 k-points, spin-polarised, light settings) on 4 vCPUs, summing to 16 min.", "The learned potential PET-OMat, finite-difference Hessian to precondition DFT's relaxation, 2 runs (8 atoms): 10 to 14 s each on 4 vCPUs (AMD EPYC).", "VASP, MS2 relaxation (8 atoms, 162 k-points, 4 steps): 10 min on 4 vCPUs (AMD EPYC).", "VASP, MS2 relaxation (8 atoms, 432 k-points, 4 steps): 9.1 min on 16 vCPUs (Intel Xeon).", "VASP, MS2 single point with band energies (8 atoms, 432 k-points, bands at 96 k-points): 3.2 min on 16 vCPUs (AMD EPYC).", "Together these used 5.0 vCPU-hours."]}}